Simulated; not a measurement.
{"formula": "Cu10Te4S13", "space_group": "Cm", "property": "point defect", "of": {"defect": "Ni on Cu's site", "site": ["Cu", "2a", 0, 0, 0]}, "method": {"name": "HSE06 supercell at one k-point, with the atoms held where r²SCAN left them after a search in PBEsol, and corrected for its size", "program": "VASP 6.6.1, with our DFT code for the band gap and the permittivities, our DFT code for the step to the valence-band top, and pydefect 0.10.1 for the correction", "known_error": "Twelve levels of V to Ni in five semiconductors, none an oxide or halide, lay 0.2 eV too near the valence band on average and up to 0.75. Any check of this hybrid's levels against measurement, here or in the notes, used r²SCAN's step from the supercell's highest filled level to the valence-band top. None was repeated with the hybrid's own step, which is used here. That step is calculated in our DFT code, and is taken to be the same in VASP."}, "notes": ["Where Ni has a partly filled d or f shell, its levels are less sure, since its structures and spins come from semilocal functionals, and a hybrid too can misplace such a shell.", "Only the nearest neighbours are listed, so longer bonds may be left out.", "The remaining notes are on the crystal's structure and ground state.", "r²SCAN puts Cu's and Ag's filled d levels too high, so such a compound's gap is typically 0.6 to 1.1 eV too narrow, and can close."], "values": {"host_band_gap_eV": 1.25, "stable_charges": [1, 0], "transition_levels": [{"charges": "+1/0", "above_valence_band_eV": 0.15, "below_conduction_band_eV": 1.1}]}, "structure": {"cell": {"a": 10.142, "b": 14.619, "c": 8.914, "beta": 124.49}, "sites": [["Cu", "2a", 0, 0, 0], ["Cu", "2a", 0.4311, 0, 0.9897], ["Cu", "4b", 0.0952, 0.3742, 0.7456], ["Cu", "4b", 0.2147, 0.2545, 0.4976], ["Cu", "4b", 0.3305, 0.1098, 0.2265], ["Cu", "4b", 0.3356, 0.3747, 0.2451], ["Te", "2a", 0.2112, 0, 0.5283], ["Te", "2a", 0.6991, 0, 0.4696], ["Te", "4b", 0.4698, 0.2646, 0.9831], ["S", "2a", 0.2286, 0, 0.02], ["S", "2a", 0.7419, 0, 0.7711], ["S", "2a", 0.9631, 0, 0.2229], ["S", "4b", 0.0781, 0.3867, 0.9921], ["S", "4b", 0.1995, 0.2363, 0.7438], ["S", "4b", 0.3419, 0.1263, 0.4807], ["S", "4b", 0.3693, 0.3747, 0.5203], ["S", "4b", 0.453, 0.2401, 0.2453]], "relaxed_in": "r²SCAN", "starting_structure": "a calculated one from the Open Quantum Materials Database"}, "ground_state": {"method": "r²SCAN", "program": "our DFT code", "energy_above_hull_meV_per_atom": 19, "magnetic_order": "none"}, "notes_on_the_results": {"notes": ["Charges from +3 to −1 were calculated, in a supercell of 54 atoms whose images lie 10.1 Å apart. There, at one mean-value k-point, away from Γ, VASP relaxed 27 defect structures with PBEsol, and then, with r²SCAN, the best at each charge that the defect held. A relaxation stops, often at its first step in the second functional, once it is predicted to gain under 4 meV more in the first or 8 meV in the second, and that gain is counted. One that runs out of steps may have up to 50 meV left. The size correction (after Kumagai and Oba) uses a static permittivity of 12.5 to 13.7 by axis. Of three sites it is on the one that is lowest at a charge of +1, by 0.04 and 0.06 eV in PBEsol. Its other charges were started only there, and on another site its levels may differ. Of the six sites that Cu has, only three were calculated.", "VASP then ran HSE06 on four of the defect's structures and on the perfect cell, with the atoms held. Those are the states that were stable in r²SCAN or might become so, with any other spin that lay lowest in PBEsol but that neither of the two could hold, and the hybrid hasn't tested any other charge. The valence-band top is the perfect cell's highest level, moved by HSE06's own step from its k-point to the true top, and the gap of 1.2 eV is HSE06's by our DFT code. These values leave out spin–orbit coupling, which narrows the ground state's gap by 0.02 eV. The step from the perfect cell's highest filled level to the valence-band top is 0.29 eV, by two HSE06 runs in our DFT code on r²SCAN's structures: the perfect supercell at its one k-point, and the crystal's own cell on a k-mesh. Having only one k-point shifts that level, usually downwards through the exact exchange, and counting the step from it cancels that error.", "As the Fermi level rises through the gap, the defect's charge goes from +1 to 0. (+1/0) lies 0.15 eV above the valence-band top and 1.10 eV below the conduction-band bottom. No negative state was found to be stable in the gap (though the crossing (0/−1) lies only 0.30 eV inside the conduction band).", "Counting from the valence-band top, the study from r²SCAN's energies, in the same gap, has (+1/0) at 0.39 eV; (0/−1) at 0.92 eV. Not all of that study's levels are settled.", "At a charge of +1, with two unpaired electrons and 77% of the atoms' spin on one Ni, it has 3 S at 2.17 to 2.23 Å, where Cu had 3 S at 2.22 Å. At a charge of 0, with one unpaired electron and 88% of the atoms' spin on one Ni, it has 3 S at 2.21 to 2.25 Å, where Cu had 3 S at 2.22 Å, and lies 0.4 Å off the site.", "These further numbers aren't settled. A state at a charge of +2 isn't counted, since a carrier is held only weakly or loosely, and a distortion that wasn't calculated might trap it. If it is counted, then by HSE06's own states, at +2, +1, 0 and −1, the uncounted state at a charge of +2 misses being stable by 0.68 eV. The energy of so spread a hole depends on the cell. At its one k-point, the perfect crystal's highest filled level lies 0.29 eV below the valence-band top, and the hole gains up to 0.12 eV by exchange with itself.", "At least one of VASP's SCFs in the hybrid diverged. Our script discards such an SCF and tries again, with gentler mixing or else by direct minimisation (ALGO = All), which the inputs here may not show. A retry can fail too, or end in an electronic state that isn't the lowest."]}, "run_times": {"this_property": ["Our DFT code, HSE06 single point with band energies (27 atoms, 3×3×3 k-mesh, bands at 5 k-points): 6.3 min on 32 vCPUs (AMD EPYC).", "Our DFT code, r²SCAN single point with band energies (27 atoms, 32 k-points, bands at 4 k-points): 13 s on 16 vCPUs (AMD EPYC).", "Our DFT code, r²SCAN DFPT Γ-point phonons, permittivity and Born charges with their ground state (27 atoms, 45 k-points, 135-point k-mesh for the density and further k-points of its own for the field's response): 14 min on 16 vCPUs (AMD EPYC).", "pydefect, finite-size charge corrections, 31 runs: 2 to 4 s each on 4 vCPUs (AMD EPYC), summing to 73 s.", "Our DFT code, HSE06 single point of the perfect supercell for the step to the valence-band top (54 atoms, 1 k-point): 32 s on 16 vCPUs (Intel Xeon).", "Our DFT code, HSE06 single point with band edges for the step to the valence-band top (27 atoms, 64 k-points): 2.9 min on 16 vCPUs (Intel Xeon).", "Its runs, timed or not, include those on the perfect crystal, and the semilocal search for the defect's structures."]}}